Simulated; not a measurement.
{"formula": "CaRh3Cu2", "space_group": "P6/mmm", "property": "relaxed structure and formation energy", "method": {"name": "r²SCAN", "program": "dft", "known_error": "On alloys and other crystals with few anions or none in our tests, it missed measured formation enthalpies by 0.05 eV per atom and volumes by 1.5% on average. Its competing phases and elements may have used any of our builds. Put on one zero, their energies agreed within 0.13 meV per atom in nine of ten, but about one magnetic run in fifty ended in another state."}, "notes": ["A learned potential took the relaxation's first steps, and DFT finished it. No distortion of lower symmetry was looked for, except any that an order of spins or orbitals brings, so the crystal may be unstable against one.", "The hull is built from a list of measured and predicted phases of these elements, in the same method. Most of those were relaxed by a learned potential and then loosely by DFT, which in a few left the potential's cell as it was.", "In our tests the cohesive energies of 22 transition metals missed by 0.4 eV per atom on average, and a compound carries its elements' errors in proportion.", "The states at the Fermi level are averaged over about 0.1 eV.", "The formation energy is relative to fcc Ca, fcc Rh and fcc Cu.", "Our list of phases has no other structure of this formula, so none was compared.", "The calculation leaves out spin–orbit coupling, which is strong on Rh, and can change or remove the moments, and with them the order and any gap.", "r²SCAN can give a metal moments that are too large, or that the real one lacks, and can choose the wrong order."], "values": {"formation_energy_eV_per_atom": -0.139, "energy_above_hull_meV_per_atom": 85, "cohesive_energy_eV_per_atom": 4.5, "band_gap_eV": 0.0, "states_at_fermi_level_per_eV_per_atom": 0.59, "unenhanced_sommerfeld_coefficient_mJ_per_K2_per_mol_of_atoms": 1.39, "density_g_per_cm3": 8.2, "volume_Å3_per_atom": 16.05, "magnetic_order": "antiferromagnetic", "kind_of_order_is_decided_in_this_method": true, "net_moment_μB_per_formula_unit": 0.0, "dimensions_of_bonding": 3, "is_polar": false, "nearest_neighbours_Å": {"Rh–Cu": 2.54, "Ca–Cu": 3.01}, "neighbours": {"Ca": "6 Cu at 3.01 Å and 12 Rh at 3.31 Å", "Rh": "4 Cu at 2.54 Å, 4 Rh at 2.61 Å and 4 Ca at 3.31 Å [distorted icosahedron]", "Cu": "6 Rh at 2.54 Å, 3 Ca at 3.01 Å and 3 Cu at 3.01 Å"}, "lowest_mixture_of_other_formulas": [{"formula": "CaRh2", "space_group": "P6_3/mmc", "share_of_atoms": 0.5, "formation_energy_eV_per_atom": -0.448, "structure_is_by_analogy": true}, {"formula": "Cu", "share_of_atoms": 0.333}, {"formula": "Rh", "share_of_atoms": 0.167}], "energy_above_that_mixture_meV_per_atom": 85}, "structure": {"cell": {"a": 5.216, "c": 4.089}, "sites": [["Ca", "1a", 0, 0, 0], ["Rh", "3g", 0.5, 0, 0.5], ["Cu", "2c", "1/3", "2/3", 0]], "relaxed_in": "r²SCAN", "before_relaxation": {"source": "a calculated one from the Alexandria database", "space_group": "P6/mmm", "cell": {"a": 5.274, "c": 4.126}, "sites": [["Ca", "1a", 0, 0, 0], ["Rh", "3g", 0.5, 0, 0.5], ["Cu", "2c", "1/3", "2/3", 0]]}}, "run_times": {"relaxation_and_ground_state": ["The learned potential PET-MAD, first guess at the structure, which DFT may not use (6 atoms): 17 s on 4 vCPUs (AMD EPYC).", "r²SCAN single point, 7 runs: from 5 s (6 atoms, 150 k-points, spin-polarised) to 24 s (12 atoms, 320 k-points, spin-polarised, light settings) on 4 vCPUs (AMD EPYC), summing to 91 s.", "r²SCAN single point, 7 runs (12 atoms, spin-polarised): from 19 s (600 k-points) to 2.1 min (320 k-points, light settings) on 16 vCPUs, summing to 5.1 min.", "r²SCAN relaxation (6 atoms, 441 k-points, spin-polarised, 4 steps): 13 s on 4 vCPUs (AMD EPYC).", "r²SCAN relaxation, 3 runs (spin-polarised): from 17 s (6 atoms, 1,200 k-points, 4 steps) to 26 s (12 atoms, 192 k-points, 5 steps) on 16 vCPUs (Intel Xeon), summing to 66 s.", "r²SCAN single point with band energies (12 atoms, 600 k-points, bands at 125 k-points, spin-polarised): 44 s on 16 vCPUs (Intel Xeon).", "Together these used 2.0 vCPU-hours."]}}